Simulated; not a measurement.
{"formula": "As2S3", "space_group": "P2_1/c", "property": "point defect", "of": {"defect": "Sn on As's site", "site": ["As", "4e", 0.3762, 0.179, 0.0129]}, "method": {"name": "r²SCAN+rVV10 supercell at one k-point, searched from several starting structures in PBEsol, corrected for its size, and set against HSE06's band edges", "program": "VASP 6.6.1, with our DFT code for the band edges and the permittivity, and pydefect 0.10.1 for the correction", "known_error": "Twenty donors' levels were 0.15 eV from measured ones on average, but the seven deeper than 0.1 eV were 0.4 off and the worst 1.4; formation energies were 0.5 eV off for Schottky and Frenkel pairs, nearly all in halides, and a like calculation of neutral oxygen vacancies was 0.8 eV off."}, "notes": ["The remaining notes are on the crystal's structure and ground state.", "The gap in r²SCAN+rVV10 is typically 20 to 30% too narrow, by our tests."], "caution": "Some of these results are doubtful; see the notes after them.", "values": {"host_band_gap_eV": 2.72, "stable_charges": [1, 0, -1], "transition_levels": [{"charges": "+1/0", "above_valence_band_eV": 0.67, "below_conduction_band_eV": 2.05}, {"charges": "0/-1", "above_valence_band_eV": 1.04, "below_conduction_band_eV": 1.68}], "formation_energy_with_fermi_level_at_valence_band_top_eV": {"+1": 0.61, "0": 1.29, "-1": 2.33}, "formation_energy_with_fermi_level_in_mid_gap_eV": 0.97, "growth_for_these_energies": {"favours_the_defect": "most", "chemical_potentials_from_elements_at_0_K_eV": {"Sn": -1.15, "As": -0.12}, "in_equilibrium_with": ["solid As₄S₄ from the Materials Project", "solid SnS₂ from the Materials Project"]}, "unpaired_electrons": {"+1": 0, "0": 1, "-1": 0}, "capture_of_a_carrier": {"charge_before": 0, "captures": "electron", "zero_phonon_line_eV": 1.68, "relaxation_energy_eV": 0.43, "mean_phonon_energy_meV": 28, "huang_rhys_factor": 15.6, "classical_barrier_to_nonradiative_capture_eV": 0.91, "emission_peak_if_radiative_eV": 1.25, "emission_width_at_300_K_eV": 0.37}}, "structure": {"cell": {"a": 4.28, "b": 9.634, "c": 12.196, "beta": 110.07}, "sites": [["As", "4e", 0.0992, 0.3075, 0.2342], ["As", "4e", 0.3762, 0.179, 0.0129], ["S", "4e", 0.0569, 0.7061, 0.1224], ["S", "4e", 0.1672, 0.1028, 0.1517], ["S", "4e", 0.3865, 0.6222, 0.9007]], "relaxed_in": "r²SCAN+rVV10", "starting_structure": "a measured one from the Crystallography Open Database"}, "ground_state": {"method": "r²SCAN+rVV10", "program": "our DFT code", "energy_above_hull_meV_per_atom": 0, "magnetic_order": "none"}, "notes_on_the_results": {"notes": ["Charges from +1 to −1 were calculated, in a supercell of 60 atoms whose images lie 9.6 Å apart. There, at one mean-value k-point, away from Γ, VASP relaxed eight defect structures with PBEsol, and then, with r²SCAN+rVV10, the best at each charge that the defect held. A relaxation stops, often at its first step in the second functional, once it is predicted to gain under 4 meV more in the first or 8 meV in the second, and that gain is counted. One that runs out of steps may have up to 50 meV left. The size correction (after Kumagai and Oba) uses a static permittivity of 5.7 to 12.7 by axis. Of two sites it is on the one that is lowest at a charge of −1, by 0.09 eV in PBEsol. Its other charges were started only there, and on another site its levels may differ.", "Aligned by the mean electrostatic potential, HSE06's valence-band top lies 0.35 eV below r²SCAN+rVV10's, and its conduction-band bottom 0.29 eV above r²SCAN+rVV10's, whose gap is 2.09 eV with the supercell's settings. Unless it is said below, a deep level stays put while those edges move, so its depth changes by that edge's shift.", "At a charge of −1, it has 3 S at 2.53 to 2.62 Å, where As had 3 S at 2.25 to 2.30 Å, and lies 0.3 Å off the site. At a charge of 0, with one unpaired electron and 38% of the atoms' spin on one Sn, it has 3 S at 2.45 to 2.50 Å, where As had 3 S at 2.25 to 2.30 Å. At a charge of +1, it has 4 S at 2.37 to 2.60 Å, where As had 3 S at 2.25 to 2.30 Å, and lies 0.4 Å off the site.", "At a charge of 0 the defect can capture an electron from the conduction-band bottom, which frees 1.68 eV. The atoms then move, by 4.1 amu^½ Å in mass-weighted distance, and give 0.43 eV to phonons, so the emission peaks at 1.25 eV. Of that relaxation, 0.07 eV is the correction for the cell's size, mostly for the ions' polarisation beyond it. The motion and its forces are only those within the cell. By the forces that set off that motion, the phonons' mean energy is 28 meV, and so the Huang–Rhys factor is 16. That makes the band 0.26 eV wide at half its height in the cold, and 0.37 eV at 300 K. The two states' parabolas cross 0.91 eV up, which is the classical barrier to capture without light. Any error in HSE06's gap passes into these energies. Stiff modes rule the phonons' mean energy, so the Huang–Rhys factor is a lower bound. In our tests in GaN, this method's emission peaks were 0.15 to 0.9 eV too low.", "With the Fermi level less than 0.39 eV below the conduction-band bottom its energy is below zero, so it would form until it had pushed the Fermi level back.", "Only the nearest neighbours are listed, so longer bonds may be left out. HSE06 often makes so wide a gap too narrow, by a few tenths of an eV or, in the widest, by over 2 eV, so levels may lie further from one edge or both than is given, and one just inside the true gap may be missed. The edges' error also passes into the formation energies of charged states, and of those with a shallow or localised carrier."]}, "run_times": {"this_property": ["Our DFT code, r²SCAN single point (20 atoms, 20 k-points): 9 s on 4 vCPUs (AMD EPYC).", "Our DFT code, r²SCAN single point (20 atoms, 84 k-points): 10 s on 16 vCPUs (AMD EPYC).", "Our DFT code, r²SCAN single point with band energies, 4 runs (20 atoms): from 6 s (20 k-points, bands at 37 k-points) to 14 s (20 k-points, bands at 72 k-points) on 16 vCPUs (AMD EPYC), summing to 38 s.", "Our DFT code, HSE06 single point with band energies (20 atoms, 24 k-points, bands at 1 k-point): 3.0 min on 16 vCPUs (AMD EPYC).", "Our DFT code, r²SCAN DFPT Γ-point phonons, permittivity and Born charges with their ground state (20 atoms, 45 k-points, 45-point k-mesh for the density and further k-points of its own for the field's response): 2.1 min on 16 vCPUs (AMD EPYC).", "pydefect, finite-size charge corrections, 16 runs: 2 to 4 s each on 4 vCPUs (AMD EPYC), summing to 42 s.", "Its runs, timed or not, include those on the perfect crystal, and any on an element, but not those behind its hull of competing phases."]}}